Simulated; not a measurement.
{"formula": "Na2FeNiAs2", "space_group": "P-4m2", "property": "relaxed structure and formation energy", "method": {"name": "r²SCAN", "program": "dft", "known_error": "On magnetic metals in our tests, it missed measured formation enthalpies by 0.08 eV per atom and volumes by 2% on average. Its competing phases and elements may have used any of our builds. Put on one zero, their energies agreed within 0.13 meV per atom in nine of ten, but about one magnetic run in fifty ended in another state."}, "notes": ["A learned potential took the relaxation's first steps, and DFT finished it. No distortion of lower symmetry was looked for, except any that an order of spins or orbitals brings, so the crystal may be unstable against one.", "The hull is built from a list of measured and predicted phases of these elements, in the same method. Most of those were relaxed by a learned potential and then loosely by DFT, which in a few left the potential's cell as it was.", "In our tests the cohesive energies of 22 transition metals missed by 0.4 eV per atom on average, and a compound carries its elements' errors in proportion.", "The states at the Fermi level are averaged over about 0.1 eV.", "Our list of phases has no other structure of this formula, so none was compared.", "r²SCAN puts the magnetic metals Cr, Fe and Co too low in energy beside many of their compounds, so one that has been made can seem unstable, most of all where that element is among its competing phases. In our tests, the formation energies of CoSb, Co₂P, Zr₂Co, HfCo₂, FeGe, FeSi and Cr₃Si lay about 0.1 to 0.2 eV per atom above measured ones, but those of Pt's alloys with Cr or Fe (CrPt₃, FePt, FePt₃ and Fe₃Pt) lay about as far below.", "r²SCAN can give a metal moments that are too large, or that the real one lacks, and can choose the wrong order."], "structure": {"cell": {"a": 4.006, "c": 6.78}, "sites": [["Na", "2g", 0, 0.5, 0.347], ["Fe", "1a", 0, 0, 0], ["Ni", "1b", 0.5, 0.5, 0], ["As", "2g", 0, 0.5, 0.8046]], "relaxed_in": "r²SCAN", "before_relaxation": {"source": "a calculated one from the Open Quantum Materials Database", "space_group": "P-4m2", "cell": {"a": 4.002, "c": 6.674}, "sites": [["Na", "2g", 0, 0.5, 0.3452], ["Fe", "1a", 0, 0, 0], ["Ni", "1b", 0.5, 0.5, 0], ["As", "2g", 0, 0.5, 0.8067]]}}, "values": {"formation_energy_eV_per_atom": -0.422, "energy_above_hull_meV_per_atom": 0, "cohesive_energy_eV_per_atom": 3.29, "band_gap_eV": 0.0, "states_at_fermi_level_per_eV_per_atom": 0.73, "unenhanced_sommerfeld_coefficient_mJ_per_K2_per_mol_of_atoms": 1.71, "density_g_per_cm3": 4.74, "volume_Å3_per_atom": 18.14, "magnetic_order": "antiferromagnetic", "kind_of_order_is_decided_in_this_method": true, "net_moment_μB_per_formula_unit": 0.0, "dimensions_of_bonding": 3, "is_polar": false, "nearest_neighbours_Å": {"Fe–As": 2.4, "Ni–As": 2.4, "Na–As": 3.01}, "neighbours": {"Na": "5 As (4 at 3.01 and 1 at 3.10 Å), 2 Fe at 3.09 Å and 2 Ni at 3.09 Å [1 more As at 3.68 Å]", "Fe": "4 As at 2.40 Å, 4 Ni at 2.83 Å and 4 Na at 3.09 Å [FeAs₄ tetrahedron]", "Ni": "4 As at 2.40 Å, 4 Fe at 2.83 Å and 4 Na at 3.09 Å [NiAs₄ tetrahedron]", "As": "2 Fe at 2.40 Å, 2 Ni at 2.40 Å and 5 Na (4 at 3.01 and 1 at 3.10 Å)"}, "shortest_distances_of_other_pairs_Å": {"Na–Na": 3.51}, "lowest_mixture_of_other_formulas": [{"formula": "NaFeAs", "space_group": "P4/nmm", "share_of_atoms": 0.5, "formation_energy_eV_per_atom": -0.411, "structure_is_from": "the Materials Project"}, {"formula": "NaNi5As3", "space_group": "Cmcm", "share_of_atoms": 0.3, "formation_energy_eV_per_atom": -0.361, "structure_is_from": "Alexandria"}, {"formula": "Na3As", "space_group": "P6_3/mmc", "share_of_atoms": 0.114, "formation_energy_eV_per_atom": -0.551, "structure_is_from": "the Materials Project"}, {"formula": "Na5As4", "space_group": "C2/m", "share_of_atoms": 0.086, "formation_energy_eV_per_atom": -0.527, "structure_is_from": "the Materials Project"}], "energy_above_that_mixture_meV_per_atom": 0}, "notes_on_the_results": {"notes": ["Through its 5 As, Na shares edges with 8 Na, 2 Fe and 2 Ni, and corners with 4 Na (Na–As–Na 140°), 6 Fe and 6 Ni. Through its 4 As, Fe shares edges with 4 Na and 4 Ni, and corners with 12 Na and 4 Fe (Fe–As–Fe 113°). Through its 4 As, Ni shares edges with 4 Na and 4 Fe, and corners with 12 Na and 4 Ni (Ni–As–Ni 113°).", "The formation energy is relative to bcc Na, ferromagnetic bcc Fe, ferromagnetic fcc Ni and black As (not its usual form)."]}, "run_times": {"relaxation_and_ground_state": ["The learned potential PET-OMat, first guess at the structure, which DFT may not use (6 atoms): 14 s on 4 vCPUs (AMD EPYC).", "r²SCAN single point, 10 runs: from 12 s (6 atoms, 96 k-points, spin-polarised) to 49 s (12 atoms, 196 k-points, spin-polarised, light settings) on 4 vCPUs (Intel Xeon), summing to 4.8 min.", "r²SCAN single point, 4 runs (spin-polarised): from 21 s (12 atoms, 250 k-points, light settings) to 49 s (24 atoms, 100 k-points, light settings) on 16 vCPUs (Intel Xeon), summing to 2.2 min.", "r²SCAN relaxation, 2 runs (spin-polarised, 5 steps): 12 s (12 atoms, 200 k-points) and 27 s (6 atoms, 384 k-points) on 16 vCPUs.", "r²SCAN single point with band energies (12 atoms, 392 k-points, bands at 111 k-points, spin-polarised): 53 s on 16 vCPUs (Intel Xeon).", "Together these used 79 vCPU-minutes."]}}